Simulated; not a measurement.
{"film": "Mo", "face": "Mo(110)", "precursor": "Mo(acac)3", "co_reactants": ["H2O2"], "abbreviations": {"Hacac": "acetylacetone (enol), C5H8O2", "acac": "acetylacetonate, C5H7O2"}, "about": "A calculated cycle of thermal atomic layer deposition (ALD), in growth on one face of the film itself, so it says nothing of nucleation on another material. Its values are calculated, and use a measurement only where they say so. The precursor and the process may never have been tried, and volatility wasn't calculated. * marks an adsorbed species, (g) a gas and (s) a solid. Formulas show which atoms are joined, and no multiple bonds.", "caveat": "In rev-vdW-DF2's tests of this slab with Cl, CO and an adatom, a finer k-mesh than the energies' moved an energy of adsorption by up to 0.03 eV (1.5%), a wider cell (where the site was the same) by 0.02 eV (0.8%), and more held layers by 0.02 eV (0.9%), where the percentages are of those energies' mean size.", "series": ["Thermal ALD on Mo(110) with H2O2, in which the metal's precursor changes", "Thermal ALD on Mo(110) from Mo(acac)3, in which the co-reactant changes", "Thermal ALD from Mo(acac)3 and H2O2, in which the film or its face changes"], "conditions": "Mo(acac)3 at 10 Pa for 2 s, then H2O2 at 100 Pa for 10 s, each followed by 5 s in vacuum.", "method": {"slab": "The slab was cut from the crystal at rev-vdW-DF2's lattice (a = 3.149 Å), and is 6.7 Å thick, with its lowest 50% of atoms held.", "dft": "Plane-wave PAW DFT in our DFT code. Each adsorbed fragment and each step was calculated alone on a slab about 11 to 14 Å wide. Learned potentials proposed poses and paths, and rev-vdW-DF2 gave the structures and the adsorbates' harmonic vibrations. r²SCAN+rVV10, optB88-vdW and RPBE are single points on those. optB88-vdW is close kin to rev-vdW-DF2, so their agreement shows little. RPBE has no dispersion, and can leave a molecule unbound on those structures, which acts as a false barrier to its landing, so its kinetics means little for bulky precursors.", "network": "The steps were listed by rule: the loss of each ligand, the scissions of small fragments, chosen transfers of H and of ligands, and the ways to volatile products. A step outside that list may be faster. A metal complex or silane that any of our cycles doses is taken only in the pose in which it lands, even where a step makes it on the face. Some have a form that is lower by 0.2 to about 2 eV, so such a step can be far too slow. A larger ligand breaks down only by the one or two routes that a rough search with the learned potential PET-MAD found easiest, and takes H in one order. That choice matters: for one Ru precursor, adding other cycles' carbon fragments cut the growth 7 to 600 times, and the precursor's own deposition thousands of times.", "rates": "Harmonic transition-state theory, on the adsorbates' own modes less a saddle's lowest, with those under 50 cm⁻¹ raised to that, and ideal gases with their full entropy. There's no tunnelling, and equivalent paths count once. Diffusion and a molecule's landing in its adsorbed state are assumed to have no barrier. An atom joins or leaves a solid, with no barrier, as a bare adatom. On a flat face a lone one usually lies well above the solid, so the last ligand may leave more easily at a real step or island. A metal atom can also do so with one of the face's O, as at a kink, and in a further run with one halogen. Either can give etching, which may or may not be real. Where DFT's layers of a compound film's own elements, or of Al or Zn, gather into islands, atoms also pass straight between those and the solids, which can speed etching as well as growth, though a step's values are a lone adatom's. Other atoms first have to leave theirs.", "simulation": "Our own mean-field rate equations, with 15 sites a nm² and nothing fitted to measurements, ran from the clean face for up to 100 cycles. Residues can go on building up for thousands, so even a growth that isn't marked as still changing may later fall, or stop. By-products never return, one with a metal, Si or B but no C or H leaves no faster than its vapour pressure in that functional allows (where it isn't also a reactant, and the calculated solids and 100 Pa of O2 can make it up; RPBE's is often many powers of ten above the others', and can give false etching), and the face keeps its structure. In a cycle, residues stay on top and block the face, and a solid that their chemical potentials favour is only noted. The precursor was also run by itself, on the steps that all its cycles on this face share, and once more with its metal's carbides, nitrides, oxides and phosphides free to grow and one atomic layer of the film within reach. Any carbon of its own can also become graphite, with no barrier, in a third such run, and in no other. In those three its own O, and its N except on a nitride, are crowded as its other fragments are. No other solid has a surface of its own, so the model can miss the growth of an oxide that ends a real window. The cycles ended sooner only where they repeated exactly, or were very slow to integrate. Any others are marked as still changing if their deposit varied by over 5% plus 0.005 atoms a nm² in the last 30, unless they swing. A swing's mean can depend on the time steps. Bare foreign adatoms that are under 1e-20 a site name no solid, unless the face also holds islands of them, or bare carbon chains.", "crowding": "A fragment's binding weakens as in DFT's layers of it, or of one with the same two or more atoms other than H, and steeply beyond the densest, which a small cell can make too sharp for a large ligand. Any other, and NH3, is raised by the layer's spreading pressure times its van der Waals footprint, and if it's volatile by at most its binding. Any attraction in DFT's layers is left out, unless single atoms gather into islands. A gas with a calculated vapour pressure counts as volatile above 1e-4 Pa, a sharp switch that can itself start or stop the growth. Only this cycle's own layers lend their curves, so another cycle on this face may crowd the same fragment differently. A molecule that may lie on top of the layer takes almost no room, so one that evaporates slowly can pile up past a layer. A metal complex's saddle is raised as its reactants are, and any other by the mean of its two sides. There are no hydrogen bonds between unlike species, so NH3 and H2O are hindered too much. In 5678 of our rev-vdW-DF2 calculations of a fragment or a saddle in a layer of another, made after this rule was chosen, the mean rise was 0.52 eV, and 0.80 eV by this rule, whose mean error was 0.50 eV (77% of the rises' mean size). 40% of those layers were of O, CO, Cl or F, and 75% on pure metals. A full layer can jam, since a step's products need their whole size in it, which can give a false lack of growth. Growth can be very sensitive to those sizes: making one residue 7% smaller cut one cycle's a hundredfold, and giving fragments that differ only in H their own sizes, in place of one, moved some onsets by over 200 K, in several functionals alike. The model also assumes that H crowds only H, that bare metal atoms crowd only each other, that a co-reactant's own O, N, halogen, Si, B, Al or Zn species crowd only each other (but for O beside a halide or oxide precursor), and that all the rest crowd each other. In DFT's layers those groups do crowd each other. The assumption stands in for a real layer's defects and for reactions on top of it, so the groups' amounts can add up to more than a real face holds. One further run has a single group. Where a layer was calculated in two cells, and its lone fragment binds more strongly in the wider one than in the narrower, that gain is left out, as is any smaller repulsion."}, "checks_against_measurements": ["This model missed our pass mark against published processes (70% of each outcome right, and temperatures within 50 K, better than guessing their median and 75% in order). So did an earlier version, whose cases guided its changes. It ran at its own doses, on flat faces, and is fitted to no case, but wasn't built blind to any. Growth counted, self-limited or not, at any temperature that the paper tried, unless one foreign solid stayed favoured. The figures are rev-vdW-DF2's. Its new cases are too few for a pass. Of 6 processes that grew the metal, it grew it in 3, but all of those are just old cases with one more dose. In 6 that grew an oxide or a nitride, it grew no metal, but nothing else either. For 7 precursors, its temperatures of decomposition were a mean 219 K from the published ones (42% of the absolute temperature; +162 K with its sign), or 120 K (23%; +40 K) if their carbon can become graphite, against 85 K for guessing their median. Many of the published ones are only upper bounds, and one is disputed. On the old cases, which are no test of the changes, it grew the metal in 19 of the 24 that did (RPBE in 4, and rev-vdW-DF2 in 2 if every adsorbate crowds every other), and wrongly in 3 of the 11 that didn't. It was off by 78 K (16%; +58 K) in 18 lowest reported temperatures of growth, against 47 K for guessing, and by 267 K (50%; +255 K) in 8 of decomposition, or 126 K (24%; +37 K) with graphite, against 86 K. Temperatures outside 50 to 650 °C count as those ends, and without graphite 9 of the 15 precursors didn't decompose below 650 °C. Most of the processes that grew the metal burn the ligands of Ru, Rh or Ir, and none confirms the model's growth from a chloride, or of a silicide or an aluminide.", "Against the tabulated enthalpies of 26 whole reactions of 12 precursors (halides, carbonyls and RuO₄), for each molecule of precursor, the mean absolute error was 1.57 eV (47% of the mean size) in rev-vdW-DF2, 1.59 (47%) in r²SCAN+rVV10, 1.94 (57%) in optB88-vdW and 1.76 (52%) in RPBE. Every one was too far uphill in every method, so the methods' spread doesn't show this error. VASP repeated three of them in all but RPBE, and was a further 0.05 to 0.36 eV uphill (2% to 13% of the error). In rev-vdW-DF2, 93 differences between them of over 0.3 eV (5.1 on average) were 15% off, and 95% had the right sign. So rev-vdW-DF2 missed our pass mark (0.5 eV and 15%). For 3 that burn two precursors' ligands, the mean absolute error was 5.53 eV (8.9% of the mean size) in rev-vdW-DF2, 4.46 (7.1%) in r²SCAN+rVV10, 5.67 (9.1%) in optB88-vdW and 4.88 (7.8%) in RPBE. So rev-vdW-DF2 missed our pass mark (the same).", "Against 15 barriers of small molecules on Ru, Rh, Ir and NiAl, derived from measurements (three are those of functionals that match molecular beams, one of them RPBE), the mean absolute error was 0.41 eV (46% of the mean size) in rev-vdW-DF2, 0.50 (55%) in r²SCAN+rVV10, 0.35 (39%) in optB88-vdW and 0.16 (18%) in RPBE. On average rev-vdW-DF2 put the 7 from the gas 0.56 eV (77%) too low, the 5 splittings on the surface 0.29 eV (31%) too low and the 3 recombinations 0.28 eV (22%) too high. In rev-vdW-DF2, 29 differences between them of over 0.2 eV (0.87 on average) were 58% off, and 86% had the right sign. So rev-vdW-DF2 missed our pass mark (0.2 eV and 25%, with differences under 50% off and 85% right in sign). RPBE met it. Trends between faces are barely tested. No measured case had a halogen, a precursor or a large ligand, or was on Mo or a silicide.", "Against 9 binding energies of H, O and small molecules on Ru, Rh and Ir, derived from measurements, the mean absolute error was 0.33 eV (29% of the mean size) in rev-vdW-DF2, 0.49 (43%) in r²SCAN+rVV10, 0.33 (29%) in optB88-vdW and 0.29 (25%) in RPBE. In rev-vdW-DF2, all of them were too strong. RPBE's error is mostly that of NH₃ and two alkanes, which it binds too weakly or not at all. In rev-vdW-DF2, 7 differences between them of over 0.2 eV (0.61 on average) were 25% off, and 100% had the right sign. So rev-vdW-DF2 missed our pass mark (0.2 eV and 25%, with differences under 50% off and 85% right in sign). Trends between faces are barely tested. No measured case had a halogen, a precursor or a large ligand, or was on Mo or a compound."], "this_network": {"fragments": 94, "steps": {"with a saddle": 162, "with no saddle on their lowest proposed path": 1, "with an estimated top": 10, "dropped, since a fragment of theirs falls apart by itself": 3}, "layers": 11}, "how_steps_are_given": "All are for the bare face, and count from reactants that lie apart, so crowding changes them. A rate is the constant times each reactant's coverage, and a landing's is for one site at its dose's pressure. The bonds and the prefactor are rev-vdW-DF2's, and the prefactor goes with the electronic barrier at 300 °C. The lists of fastest steps rank only scissions, chosen transfers and desorption, and not additions or most other reverse steps, which may be faster.", "cycle": {"simulation": "rev-vdW-DF2's at 400 °C", "outcome": "self-limited growth, with solid MoO2 favoured", "its last cycle's balance for each Mo atom, to two figures, without traces but with side reactions, which an endless supply of gas can make huge": "Mo(acac)3(g) + 300 H2O2(g) → Mo(s) + 9.4 CO2(g) + 5.6 CO(g) + 250 H2(g) + 260 O2(g) + 51 H2O(g)", "route": "One closed route along that cycle's net flows, for one unit of Mo. Others run beside it, so its net reaction needn't be the balance.", "net": {"reaction": "Mo(acac)3(g) + 9 H2O2(g) → Mo(s) + 9 CO2(g) + 6 CO(g) + 39/2 H2(g)", "electronic energy, and free energy at 200, 300 and 400 °C with each gas at 1 bar, in eV": {"rev-vdW-DF2": [-12.15, -31.3, -34.42, -37.55], "r²SCAN+rVV10": [-10.47, -29.62, -32.74, -35.87], "optB88-vdW": [-12.77, -31.92, -35.03, -38.16], "RPBE": [-15.26, -34.41, -37.52, -40.66]}, "agreement": "The functionals agree on the sign at 300 °C, where they differ by up to 4.78 eV, or 14% of its mean size.", "by_other_methods": {"about": "Enthalpy at 298 K, partly from measurement. The gases and the solid's free atoms are in each method, in Gaussians, with rev-vdW-DF2's vibrations. The atoms condense by their elements' measured enthalpies of sublimation (CRC Handbook, 2000), and a compound forms from its elements in rev-vdW-DF2. It has no spin–orbit coupling, whose lowering of a heavy atom would put deposition further downhill. No rate or simulation uses it. Against the tabulated enthalpies of 12 reductions of gaseous halides and oxides by H₂, the mean absolute error was 0.46 eV (20% of the mean size) in ωB97M-V, 0.55 (23%) in ωB97M(2) and 0.35 (15%) in CCSD(T). So ωB97M-V missed our pass mark (0.5 eV and 15%). On the 26 reactions by which the slabs' methods were checked, the mean absolute error was 0.72 eV (21% of the mean size) in ωB97M-V, 0.85 (25%) in ωB97M(2) and 0.32 (9.4%) in CCSD(T). On the 3 that burn ligands, the mean absolute error was 1.68 eV (2.7% of the mean size) in ωB97M-V, 1.68 (2.7%) in ωB97M(2) and 0.32 (2.1%) in CCSD(T) (on the 1 that gave a value). No scored case had Rh or Ir.", "enthalpy_at_25_°C_eV": {"ωB97M-V": -17.46, "ωB97M(2)": -18.48}}}, "doses": [{"dose": "Mo(acac)3", "sum": "Mo(acac)3(g) → Mo(s) + 6 CO(g) + 21/2 H2(g) + 9/2 C2*", "steps": [{"step": "Mo(acac)3(g) → Mo(acac)3*", "rev-vdW-DF2": [-6.83, 0.0, 3.6, 3.6, 3.5], "r²SCAN+rVV10": [-7.29, 0.0, 3.6, 3.6, 3.5], "optB88-vdW": [-6.5, 0.0, 3.6, 3.6, 3.5], "RPBE": [-1.99, 0.0, 3.6, 3.6, 3.5]}, {"step": "Mo(acac)3* → Mo(CH3C(O)CC(CH3)O)(acac)2* + H*", "rev-vdW-DF2": [-0.32, 0.64, 7.8, 8.9, 9.7], "r²SCAN+rVV10": [-0.18, 0.88, 5.3, 6.8, 7.9], "optB88-vdW": [-0.25, 0.65, 7.8, 8.9, 9.6], "RPBE": [0.04, 0.63, 8.0, 9.0, 9.7], "bonds_at_the_saddle": "C–H 1.50 Å", "log10_prefactor": 14.5}, {"step": "Mo(CH3C(O)CC(CH3)O)(acac)2* → Mo(acac)2* + CH3C(O)CC(CH3)O*", "rev-vdW-DF2": [-1.32, 6.5, 7.7, 8.6], "r²SCAN+rVV10": [-1.39, 0.68, 6.3, 7.6, 8.4], "optB88-vdW": [-1.18, 6.6, 7.8, 8.6], "RPBE": [-1.12, 0.83, 4.7, 6.2, 7.3], "bonds_at_the_saddle": "Mo–O 2.87 Å", "log10_prefactor": 13.5}, {"step": "Mo(acac)2* → Mo(CH3C(O)CC(CH3)O)(acac)* + H*", "rev-vdW-DF2": [-0.6, 1.2, 1.7, 3.7, 5.2], "r²SCAN+rVV10": [-0.6, 1.31, 0.5, 2.8, 4.4], "optB88-vdW": [-0.62, 1.22, 1.4, 3.5, 5.0], "RPBE": [-0.77, 1.02, 3.5, 5.3, 6.5], "bonds_at_the_saddle": "C–H 1.55 Å", "log10_prefactor": 14.3}, {"step": "Mo(CH3C(O)CC(CH3)O)(acac)* → Mo(acac)* + CH3C(O)CC(CH3)O*", "note": "Its top is the highest of several saddles.", "rev-vdW-DF2": [0.39, 1.7, -4.2, -1.1, 1.1], "r²SCAN+rVV10": [0.46, 1.79, -5.2, -1.9, 0.4], "optB88-vdW": [0.27, 1.67, -3.9, -0.9, 1.3], "RPBE": [-0.14, 1.63, -3.4, -0.5, 1.6], "bonds_at_the_saddle": "Mo–O 2.73 Å", "log10_prefactor": 13.8}, {"step": "Mo(acac)* → Mo(CH3C(O)CC(CH3)O)* + H*", "rev-vdW-DF2": [-0.36, 0.57, 8.2, 9.1, 9.8], "r²SCAN+rVV10": [-0.4, 0.6, 8.0, 8.9, 9.6], "optB88-vdW": [-0.37, 0.59, 8.0, 8.9, 9.6], "RPBE": [-0.41, 0.54, 8.5, 9.4, 10.0], "bonds_at_the_saddle": "C–H 1.59 Å", "log10_prefactor": 14.2}, {"step": "Mo(CH3C(O)CC(CH3)O)* → Mo* + CH3C(O)CC(CH3)O*", "rev-vdW-DF2": [-0.32, 0.53, 7.0, 8.0, 8.6], "r²SCAN+rVV10": [-0.32, 0.54, 6.9, 7.9, 8.6], "optB88-vdW": [-0.3, 0.52, 7.1, 8.1, 8.7], "RPBE": [-0.23, 0.62, 6.1, 7.2, 8.0], "bonds_at_the_saddle": "Mo–O 2.61 Å", "log10_prefactor": 12.6}, {"step": "CH3C(O)CC(CH3)O* → CH3C(O)CC(CH2)O* + H*", "times": "3", "rev-vdW-DF2": [-0.19, 0.65, 6.6, 7.6, 8.3], "r²SCAN+rVV10": [-0.31, 0.61, 7.1, 8.0, 8.6], "optB88-vdW": [-0.15, 0.73, 5.9, 7.0, 7.8], "RPBE": [0.01, 0.84, 4.6, 6.0, 6.9], "bonds_at_the_saddle": "C–H 1.45 Å", "log10_prefactor": 13.4}, {"step": "CH3C(O)CC(CH2)O* → CH3C(O)CC(CH)O* + H*", "times": "3", "rev-vdW-DF2": [-0.21, 0.84, 5.2, 6.5, 7.4], "r²SCAN+rVV10": [-0.36, 0.84, 5.3, 6.5, 7.4], "optB88-vdW": [-0.07, 0.99, 3.6, 5.2, 6.3], "RPBE": [0.0, 0.99, 3.6, 5.2, 6.3], "bonds_at_the_saddle": "C–H 1.62 Å", "log10_prefactor": 13.9}, {"step": "CH3C(O)CC(CH)O* → CH2C(O)CC(CH)O* + H*", "times": "3", "rev-vdW-DF2": [0.01, 0.87, 5.1, 6.4, 7.4], "r²SCAN+rVV10": [-0.07, 0.91, 4.7, 6.1, 7.1], "optB88-vdW": [0.07, 0.96, 4.2, 5.7, 6.7], "RPBE": [0.18, 1.0, 3.7, 5.3, 6.4], "bonds_at_the_saddle": "C–H 1.51 Å", "log10_prefactor": 14.1}, {"step": "CH2C(O)CC(CH)O* → CH2C(O)CC(C)O* + H*", "times": "3", "rev-vdW-DF2": [-0.36, 5.1, 6.4, 7.3], "r²SCAN+rVV10": [-0.43, 0.86, 4.4, 5.8, 6.9], "optB88-vdW": [-0.36, 0.82, 4.8, 6.2, 7.1], "RPBE": [-0.34, 0.81, 4.9, 6.3, 7.2], "bonds_at_the_saddle": "C–H 1.52 Å", "log10_prefactor": 13.4}, {"step": "CH2C(O)CC(C)O* → CH2C(C)O* + CCO*", "times": "3", "rev-vdW-DF2": [-0.4, 0.64, 7.0, 8.2, 9.1], "r²SCAN+rVV10": [-0.35, 0.83, 5.0, 6.5, 7.6], "optB88-vdW": [-0.44, 0.59, 7.6, 8.7, 9.5], "RPBE": [-0.71, 0.3, 10.7, 11.2, 11.7], "bonds_at_the_saddle": "C–C 1.93 Å", "log10_prefactor": 13.8}, {"step": "CH2C(C)O* → CHC(C)O* + H*", "times": "3", "rev-vdW-DF2": [0.09, 1.0, 4.0, 5.5, 6.7], "r²SCAN+rVV10": [0.02, 1.05, 3.5, 5.2, 6.3], "optB88-vdW": [0.2, 1.1, 2.9, 4.6, 5.9], "RPBE": [0.22, 1.14, 2.5, 4.4, 5.6], "bonds_at_the_saddle": "C–H 1.67 Å", "log10_prefactor": 14.4}, {"step": "CHC(C)O* → CCO* + CH*", "times": "3", "rev-vdW-DF2": [-0.78, 0.52, 7.9, 8.9, 9.5], "r²SCAN+rVV10": [-0.86, 0.51, 8.0, 8.9, 9.6], "optB88-vdW": [-0.8, 0.52, 7.9, 8.8, 9.5], "RPBE": [-0.98, 0.49, 8.2, 9.1, 9.7], "bonds_at_the_saddle": "C–C 1.98 Å", "log10_prefactor": 13.4}, {"step": "CCO* → CO* + C*", "times": "6", "rev-vdW-DF2": [-0.3, 0.84, 4.9, 6.4, 7.5], "r²SCAN+rVV10": [-0.37, 0.89, 4.4, 6.1, 7.2], "optB88-vdW": [-0.3, 5.4, 6.9, 7.9], "RPBE": [-0.23, 0.64, 7.0, 8.2, 9.1], "bonds_at_the_saddle": "C–C 1.78 Å", "log10_prefactor": 13.9}, {"step": "CO* → CO(g)", "times": "6", "rev-vdW-DF2": [1.97, 1.97, -4.7, -1.1, 1.4], "r²SCAN+rVV10": [2.17, 2.17, -6.7, -2.8, -0.1], "optB88-vdW": [1.91, 1.91, -4.0, -0.5, 1.8], "RPBE": [1.45, 1.45, 0.9, 3.5, 5.3], "log10_prefactor": 16.2}, {"step": "CH* → C* + H*", "times": "3", "rev-vdW-DF2": [-0.01, 1.11, 2.3, 4.2, 5.5], "r²SCAN+rVV10": [-0.03, 1.18, 1.5, 3.5, 4.9], "optB88-vdW": [0.04, 1.17, 1.6, 3.6, 5.0], "RPBE": [0.16, 1.24, 0.9, 3.0, 4.5], "bonds_at_the_saddle": "C–H 1.53 Å", "log10_prefactor": 13.9}, {"step": "2 C* → C2*", "times": "9/2", "rev-vdW-DF2": [-0.13, 1.65, -4.3, -1.3, 0.9], "r²SCAN+rVV10": [-0.1, 1.72, -5.0, -1.9, 0.4], "optB88-vdW": [-0.21, 1.57, -3.5, -0.6, 1.4], "RPBE": [-0.35, 1.39, -1.5, 1.1, 2.8], "bonds_at_the_saddle": "C–C 2.06 Å", "log10_prefactor": 13.2}, {"step": "2 H* → H2*, with no saddle by assumption", "times": "21/2", "note": "Many starts of H2* fell apart as they relaxed on the learned potential PET-MAD, so the simulation lets it split and rejoin with no saddle, beside any path that has one. DFT didn't test that.", "reaction_energy_eV": {"rev-vdW-DF2": 1.01, "r²SCAN+rVV10": 1.13, "optB88-vdW": 0.99, "RPBE": 0.95}}, {"step": "H2* → H2(g)", "times": "21/2", "rev-vdW-DF2": [0.4, 0.4, 10.5, 11.1, 11.6], "r²SCAN+rVV10": [0.49, 0.49, 9.5, 10.3, 10.9], "optB88-vdW": [0.35, 0.35, 11.0, 11.6, 11.9], "RPBE": [0.21, 0.21, 12.6, 12.8, 13.0], "log10_prefactor": 14.7}, {"step": "Mo* → Mo(s)", "reaction_energy_eV": {"rev-vdW-DF2": -1.12, "r²SCAN+rVV10": -1.18, "optB88-vdW": -1.03, "RPBE": -0.99}}]}, {"dose": "H2O2", "sum": "9 H2O2(g) + 9/2 C2* → 9 CO2(g) + 9 H2(g)", "steps": [{"step": "H2O2(g) → 2 OH*", "times": "9", "note": "No minimum was found for H2O2*, whose pieces stand for it.", "rev-vdW-DF2": [-6.26, 0.0, 5.1, 5.1, 5.1], "r²SCAN+rVV10": [-6.75, 0.0, 5.1, 5.1, 5.1], "optB88-vdW": [-6.33, 0.0, 5.1, 5.1, 5.1], "RPBE": [-5.25, 0.0, 5.1, 5.1, 5.1]}, {"step": "OH* → H* + O*", "times": "18", "rev-vdW-DF2": [-1.12, 0.65, 8.0, 8.9, 9.6], "r²SCAN+rVV10": [-1.17, 0.69, 7.6, 8.6, 9.3], "optB88-vdW": [-1.12, 0.7, 7.4, 8.5, 9.2], "RPBE": [-1.11, 0.64, 8.1, 9.0, 9.7], "bonds_at_the_saddle": "O–H 1.16 Å", "log10_prefactor": 14.6}, {"step": "C2* + O* → CCO*", "times": "9/2", "rev-vdW-DF2": [2.17, 2.7, -15.2, -10.2, -6.7], "r²SCAN+rVV10": [2.36, 2.87, -17.0, -11.7, -8.0], "optB88-vdW": [2.22, 2.74, -15.7, -10.6, -7.0], "RPBE": [1.98, 2.7, -15.2, -10.2, -6.7], "bonds_at_the_saddle": "C–O 1.58 Å", "log10_prefactor": 13.5}, {"step": "CCO* → CO* + C*", "times": "9/2", "values": "as above"}, {"step": "C* + O* → CO*", "times": "9/2", "rev-vdW-DF2": [1.73, 2.56, -13.8, -9.0, -5.7], "r²SCAN+rVV10": [1.88, 2.79, -16.1, -11.0, -7.4], "optB88-vdW": [1.71, 2.54, -13.5, -8.8, -5.5], "RPBE": [1.4, 2.42, -12.3, -7.8, -4.7], "bonds_at_the_saddle": "C–O 1.88 Å", "log10_prefactor": 13.5}, {"step": "CO* + O* → CO2*", "times": "9", "rev-vdW-DF2": [1.47, 1.74, -5.9, -2.7, -0.4], "r²SCAN+rVV10": [1.56, 1.86, -7.2, -3.8, -1.3], "optB88-vdW": [1.51, 1.76, -6.1, -2.8, -0.5], "RPBE": [1.58, 1.77, -6.2, -2.9, -0.6], "bonds_at_the_saddle": "C–O 1.66 Å", "log10_prefactor": 12.6}, {"step": "CO2* → CO2(g)", "times": "9", "rev-vdW-DF2": [1.55, 1.55, 0.1, 3.0, 5.0], "r²SCAN+rVV10": [1.77, 1.77, -2.2, 1.0, 3.3], "optB88-vdW": [1.54, 1.54, 0.2, 3.1, 5.1], "RPBE": [0.58, 0.58, 10.5, 11.6, 12.3], "log10_prefactor": 16.7}, {"step": "2 H* → H2*, with no saddle by assumption", "times": "9", "values": "as above"}, {"step": "H2* → H2(g)", "times": "9", "values": "as above"}]}]}, "competing_reactions": {"fastest_steps_of_each_reactant_and_ligand": {"Mo(acac)3*": [{"step": "Mo(acac)3* → Mo(CH3C(O)CC(CH3)O)(acac)2* + H*", "values": "as above"}, {"step": "Mo(acac)3* → Mo(acac)2* + acac*", "rev-vdW-DF2": [-1.11, 1.02, 2.2, 4.1, 5.5], "r²SCAN+rVV10": [-1.04, 1.27, -0.5, 1.9, 3.6], "optB88-vdW": [-0.97, 0.94, 3.1, 4.8, 6.1], "RPBE": [-0.5, 1.58, -3.8, -0.8, 1.3], "bonds_at_the_saddle": "Mo–C 3.53 Å", "log10_prefactor": 13.1}, {"step": "Mo(acac)3* + O* → Mo(CH3C(O)CC(CH3)O)(acac)2* + OH*", "rev-vdW-DF2": [0.8, 1.73, -4.7, -1.7, 0.4], "r²SCAN+rVV10": [0.98, 1.79, -5.5, -2.3, -0.1], "optB88-vdW": [0.86, 1.77, -5.2, -2.1, 0.1], "RPBE": [1.15, 1.8, -5.5, -2.4, -0.1], "bonds_at_the_saddle": "C–H 1.63 Å, H–O 1.10 Å", "log10_prefactor": 13.5}, {"step": "Mo(acac)3* → Mo(acac)3(g)", "rev-vdW-DF2": [6.83, 6.83, -50.3, -37.2, -28.1], "r²SCAN+rVV10": [7.29, 7.29, -55.1, -41.2, -31.5], "optB88-vdW": [6.5, 6.5, -46.8, -34.3, -25.7], "RPBE": [1.99, 1.99, 1.3, 5.4, 8.1], "log10_prefactor": 22.8}], "acac*": [{"step": "acac* → CH3CCHC(CH3)O* + O*", "rev-vdW-DF2": [-1.75, 0.35, 10.2, 10.7, 11.1], "r²SCAN+rVV10": [-1.87, 0.32, 10.5, 11.0, 11.3], "optB88-vdW": [-1.69, 0.42, 9.4, 10.1, 10.6], "RPBE": [-1.67, 0.46, 9.0, 9.7, 10.2], "bonds_at_the_saddle": "C–O 1.85 Å", "log10_prefactor": 13.8}, {"step": "acac* → CH3C(O)CC(CH3)O* + H*", "rev-vdW-DF2": [-0.52, 0.48, 9.3, 10.0, 10.5], "r²SCAN+rVV10": [-0.54, 0.42, 10.0, 10.6, 11.0], "optB88-vdW": [-0.47, 0.6, 8.1, 9.0, 9.6], "RPBE": [-0.58, 0.58, 8.3, 9.2, 9.8], "bonds_at_the_saddle": "C–H 1.56 Å", "log10_prefactor": 14.3}, {"step": "acac* → CH3C(CH)O* + CH3CO*", "rev-vdW-DF2": [-0.4, 0.47, 8.3, 9.2, 9.8], "r²SCAN+rVV10": [-0.48, 0.45, 8.5, 9.3, 9.8], "optB88-vdW": [-0.31, 0.49, 8.1, 9.0, 9.6], "RPBE": [-0.47, 0.41, 8.9, 9.7, 10.2], "bonds_at_the_saddle": "C–C 1.96 Å", "log10_prefactor": 13.3}]}, "the_precursor_alone": {"gases_given_off_less_taken_up_per_nm2": {"H2(g)": 7.1, "Mo(acac)3(g)": -0.76, "CH3CCC(CH3)O(g)": 0.29, "CO(g)": 0.007}, "left_on_each_nm2": {"C2*": 4.6, "O*": 4.3, "C*": 0.71}, "doubt": "On a real face they may stay, or react in another way.", "one_of_its_routes": "Mo(acac)3(g) → Mo(s) + 21/2 H2(g) + 15/2 C2* + 6 O*", "steps": [{"step": "Mo(acac)3(g) → Mo(acac)3*", "values": "as above"}, {"step": "Mo(acac)3* → Mo(CH3C(O)CC(CH3)O)(acac)2* + H*", "values": "as above"}, {"step": "Mo(CH3C(O)CC(CH3)O)(acac)2* → Mo(acac)2* + CH3C(O)CC(CH3)O*", "values": "as above"}, {"step": "Mo(acac)2* → Mo(CH3C(O)CC(CH3)O)(acac)* + H*", "values": "as above"}, {"step": "Mo(CH3C(O)CC(CH3)O)(acac)* → Mo(acac)* + CH3C(O)CC(CH3)O*", "values": "as above"}, {"step": "Mo(acac)* → Mo(CH3C(O)CC(CH3)O)* + H*", "values": "as above"}, {"step": "Mo(CH3C(O)CC(CH3)O)* → Mo* + CH3C(O)CC(CH3)O*", "values": "as above"}, {"step": "CH3C(O)CC(CH3)O* → CH3CCC(CH3)O* + O*", "times": "3", "rev-vdW-DF2": [-1.7, 0.3, 9.8, 10.3, 10.7], "r²SCAN+rVV10": [-1.89, 0.22, 10.7, 11.1, 11.3], "optB88-vdW": [-1.67, 0.32, 9.7, 10.2, 10.6], "RPBE": [-1.64, 0.47, 8.0, 8.9, 9.4], "bonds_at_the_saddle": "C–O 1.88 Å", "log10_prefactor": 13.0}, {"step": "CH3CCC(CH3)O* → CH3CCCCH3* + O*", "times": "3", "rev-vdW-DF2": [-1.42, 0.23, 10.9, 11.2, 11.5], "r²SCAN+rVV10": [-1.5, 0.27, 10.5, 11.0, 11.3], "optB88-vdW": [-1.4, 0.22, 11.0, 11.3, 11.6], "RPBE": [-1.36, 0.24, 10.8, 11.2, 11.5], "bonds_at_the_saddle": "C–O 1.80 Å", "log10_prefactor": 13.3}, {"step": "CH3CCCCH3* → CH3CCCCH2* + H*", "times": "3", "rev-vdW-DF2": [-0.1, 0.6, 7.8, 8.7, 9.3], "r²SCAN+rVV10": [-0.15, 0.62, 7.5, 8.5, 9.1], "optB88-vdW": [-0.08, 0.67, 7.0, 8.0, 8.8], "RPBE": [-0.01, 0.68, 6.9, 8.0, 8.7], "bonds_at_the_saddle": "C–H 1.60 Å", "log10_prefactor": 13.9}, {"step": "CH3CCCCH2* → CH3CCCCH* + H*", "times": "3", "rev-vdW-DF2": [-0.72, 0.41, 9.8, 10.4, 10.7], "r²SCAN+rVV10": [-0.86, 0.34, 10.6, 11.0, 11.2], "optB88-vdW": [-0.63, 0.53, 8.5, 9.3, 9.8], "RPBE": [-0.56, 0.56, 8.2, 9.0, 9.6], "bonds_at_the_saddle": "C–H 1.46 Å", "log10_prefactor": 13.9}, {"step": "CH3CCCCH* → CH2CCCCH* + H*", "times": "3", "rev-vdW-DF2": [0.05, 0.62, 7.6, 8.5, 9.2], "r²SCAN+rVV10": [0.02, 0.64, 7.3, 8.3, 9.0], "optB88-vdW": [0.07, 0.69, 6.9, 7.9, 8.7], "RPBE": [0.15, 0.73, 6.5, 7.6, 8.4], "bonds_at_the_saddle": "C–H 1.58 Å", "log10_prefactor": 14.0}, {"step": "CH2CCCCH* → CHCCCCH* + H*", "times": "3", "rev-vdW-DF2": [-0.5, 0.52, 8.6, 9.3, 9.8], "r²SCAN+rVV10": [-0.64, 0.45, 9.3, 9.9, 10.3], "optB88-vdW": [-0.39, 0.67, 7.0, 8.0, 8.7], "RPBE": [-0.34, 0.69, 6.8, 7.8, 8.5], "bonds_at_the_saddle": "C–H 1.46 Å", "log10_prefactor": 13.8}, {"step": "CHCCCCH* → CHCCC* + CH*", "times": "3", "rev-vdW-DF2": [-0.7, 0.53, 8.0, 9.0, 9.6], "r²SCAN+rVV10": [-0.81, 0.53, 8.1, 9.0, 9.7], "optB88-vdW": [-0.76, 0.51, 8.2, 9.1, 9.7], "RPBE": [-0.75, 0.52, 8.1, 9.0, 9.7], "bonds_at_the_saddle": "C–C 1.97 Å", "log10_prefactor": 13.6}, {"step": "CHCCC* → CHC* + C2*", "times": "3", "rev-vdW-DF2": [-0.93, 0.56, 7.3, 8.3, 9.0], "r²SCAN+rVV10": [-1.02, 0.61, 6.8, 7.9, 8.7], "optB88-vdW": [-0.99, 0.56, 7.4, 8.4, 9.1], "RPBE": [-0.98, 0.57, 7.2, 8.2, 9.0], "bonds_at_the_saddle": "C–C 1.91 Å", "log10_prefactor": 13.3}, {"step": "CHC* → C2* + H*", "times": "3", "rev-vdW-DF2": [-0.15, 1.0, 3.8, 5.5, 6.6], "r²SCAN+rVV10": [-0.21, 1.02, 3.6, 5.3, 6.5], "optB88-vdW": [-0.14, 1.05, 3.3, 5.1, 6.3], "RPBE": [-0.1, 1.05, 3.3, 5.0, 6.3], "bonds_at_the_saddle": "C–H 1.39 Å", "log10_prefactor": 14.3}, {"step": "CH* → C* + H*", "times": "3", "values": "as above"}, {"step": "2 C* → C2*", "times": "3/2", "values": "as above"}, {"step": "2 H* → H2*, with no saddle by assumption", "times": "21/2", "values": "as above"}, {"step": "H2* → H2(g)", "times": "21/2", "values": "as above"}, {"step": "Mo* → Mo(s)", "values": "as above"}]}, "by_thermodynamics": {"about": "Each reactant's most favourable overall reaction by itself or with the film, whatever its rate, among the calculated solids and this network's gases, by rev-vdW-DF2's free energy at 300 °C.", "Mo(acac)3": {"reaction": "32 Mo(s) + Mo(acac)3(g) → 15 Mo2C(s) + 3 MoO2(s) + 21/2 H2(g)", "electronic energy, and free energy at 200, 300 and 400 °C with each gas at 1 bar, in eV": {"rev-vdW-DF2": [-12.75, -20.01, -20.94, -21.92], "r²SCAN+rVV10": [-10.94, -18.2, -19.13, -20.11], "optB88-vdW": [-12.51, -19.76, -20.69, -21.67], "RPBE": [-6.41, -13.66, -14.59, -15.57]}, "agreement": "The functionals agree on the sign at 300 °C, where they differ by up to 6.35 eV, or 34% of its mean size."}, "H2O2": {"reaction": "Mo(s) + H2O2(g) → MoO2(s) + H2(g)", "electronic energy, and free energy at 200, 300 and 400 °C with each gas at 1 bar, in eV": {"rev-vdW-DF2": [-4.86, -4.71, -4.64, -4.57], "r²SCAN+rVV10": [-5.14, -4.99, -4.92, -4.85], "optB88-vdW": [-5.19, -5.03, -4.96, -4.9], "RPBE": [-3.96, -3.8, -3.73, -3.66]}, "agreement": "The functionals agree on the sign at 300 °C, where they differ by up to 1.23 eV, or 27% of its mean size."}}, "decomposition_in_the_gas": {"method": "Single points in Gaussian bases in our DFT code, on PBE0-D3(BJ) structures, for the single steps that a search with the learned potential OrbMol-v2 found likeliest. Saddles have transition-state theory's rates, and bonds that break without one a ceiling, from rejoining at every collision. The rates are for 10 Pa of the vapour in 100 Pa of N2, and are forward ones alone, so less is lost where the products rejoin. Surfaces, chains and routes of several steps aren't counted, and can be far faster. Against 5 measured rates of silanes' and aluminium alkyls' eliminations at high pressure, the rates were off by a mean factor of 18.1 in ωB97M-V, 19.8 in PBE0-D3(BJ) and 86.0 in r²SCAN-D4. As free-energy barriers, in ωB97M-V, 8 differences between them of over 0.2 eV (0.68 on average) were 29% off, and 100% had the right sign. So ωB97M-V missed our pass mark (tenfold, with differences under 50% off and 85% right in sign). No transition metal's rate was checked, nor the slowing at low pressure. These rates aren't in the simulation.", "Mo(acac)3": {"fastest_at_400_°C": "Mo(acac)3 → Mo(acac)2(CH3) + CH3C(O)CHCO", "log10 of a ceiling on the calculated channels' forward rate per second at 200, 300 and 400 °C": {"ωB97M-V": [-15.9, -10.6, -6.9], "PBE0-D3(BJ)": [-15.1, -9.9, -6.3], "r²SCAN-D4": [-12.6, -7.8, -4.5], "ωB97M(2)": [-15.6, -10.4, -6.7]}}, "H2O2": {"fastest_at_400_°C": "H2O2 → 2 OH", "doubts": ["The total lacks H2O2 → H2 + O2, which has no rate but may be faster."], "log10 of a ceiling on the calculated channels' forward rate per second at 200, 300 and 400 °C": {"ωB97M-V": [-11.9, -8.1, -5.5], "PBE0-D3(BJ)": [-11.1, -7.5, -4.9], "r²SCAN-D4": [-10.5, -7.0, -4.5], "ωB97M(2)": [-12.1, -8.3, -5.6], "CCSD(T)": [-11.5, -7.8, -5.2]}}}}, "simulated_growth": {"about": "Simulated every 25 °C. Growth is the metal's atoms a nm² in the last cycle, and counts from 0.15. It's unlimited, as in chemical vapour deposition, if it's over 30 or if a dose of the precursor by itself still deposits over a quarter as much after 200 to 1,900 s of it, on the shared steps, which lack any traps or routes that this cycle's add. That deposit may then still be changing, by tenfold or more. What one reactant deposits otherwise is named at about that share, and etching is a net loss of the metal. Such rates assume an endless supply of gas. Self-limited growth needn't be saturated, since the cycle may clear the residues that stop a reactant by itself. A window is where growth is self-limited, the metal's share of the deposit is within 9 at.% of the film's, the precursor doesn't go on depositing with its residues, and no foreign solid is named. One is named only if it's favoured at the end of every dose (in unlimited growth, of the precursor's), among the elements and the incomplete set of compounds, nearly all binary, that were calculated. The face also has to hold over one atom a nm² of each of its foreign elements, even if only in whole ligands, so a solid may be favoured within a window too. Of several, the one that gains most for each of its atoms is named, though another may be more stable. All four functionals put every checked deposition from a halide, a carbonyl or RuO4 too far uphill, by about half of its enthalpy's mean size, so a lack of growth, or etching, may be false even where they agree.", "doubt": "As the precursor lands, a ligand already lets go of much of its hold on the metal, so its binding includes that, and its first barriers aren't those of the whole molecule. Whether a search finds such a form is partly chance, and can make similar precursors' binding differ by over 2 eV. The precursor's carbon has no sink in the model's main runs, so any that stays shuts the face, and limits the growth by assumption. A lack of deposition by the precursor alone, or a window's upper end, is therefore no sign that it's stable. In the other limit, if its carbon can also become graphite with no barrier, which may be too easy, the precursor alone first goes on depositing at 625 °C in rev-vdW-DF2. Only bare C atoms and chains become graphite, so any other fragments can jam the face, and delay that by over 100 K. Near or below the simulated amounts of O*, DFT's layers rebuild the face or react, so their saturation is unsure, and a real face may go on reacting.", "rev-vdW-DF2": {"outcomes": {"50 to 350 °C": "no growth of Mo, with solid MoO2 favoured", "375 to 400 °C": "self-limited growth, with solid MoO2 favoured", "425 to 650 °C": "self-limited growth"}, "°C": [100, 150, 200, 250, 300, 350], "Mo in a cycle": [0, 0, 0, 0, 0, 0, 1.4], "Mo from the precursor alone, with no sink for its carbon": [0, 0, 0, 0.0084, 0, 0, 0], "Mo from the precursor alone, if its residues can form solids, and its carbon graphite, with no barrier": [0, 0, 0, 0.017, 0, 0, 0], "earlier_cycles_that_did_grow_where_the_last_doesn't,_if_ten_or_more": {"325 °C": 20, "350 °C": 19}, "C left in broken ligands by its first dose": [4.2, 7.9, 8.8, 10, 10], "at_350_°C_where_the_cycles_give_no_growth": {"left_on_each_nm2": {"O*": 16, "MoO(acac)*": 2.0}}}, "r²SCAN+rVV10": {"outcomes": {"50 to 400 °C": "no growth of Mo, with solid MoO2 favoured", "425 to 450 °C": "self-limited growth, with solid MoO2 favoured", "475 to 650 °C": "self-limited growth"}, "°C": [100, 150, 200, 250, 300, 350], "Mo in a cycle": [0, 0, 0, 0, 0, 0, 0], "Mo from the precursor alone, with no sink for its carbon": [0, 0, 0, 0, 0, 0, 0], "Mo from the precursor alone, if its residues can form solids, and its carbon graphite, with no barrier": [0, 0, 0, 0, 0.026, 0, 0], "earlier_cycles_that_did_grow_where_the_last_doesn't,_if_ten_or_more": {"400 °C": 16}, "C left in broken ligands by its first dose": [0.059, 3.5, 7.6, 8.1, 9.6, 10], "at_400_°C_where_the_cycles_give_no_growth": {"left_on_each_nm2": {"O*": 15, "MoO(acac)*": 2.0}}}, "optB88-vdW": {"outcomes": {"50 to 350 °C": "no growth of Mo, with solid MoO2 favoured", "375 to 425 °C": "self-limited growth, with solid MoO2 favoured", "450 to 650 °C": "self-limited growth"}, "°C": [100, 150, 200, 250, 300, 350], "Mo in a cycle": [0, 0, 0, 0, 0, 0, 1.2], "Mo from the precursor alone, with no sink for its carbon": [0, 0, 0, 0.0089, 0, 0, 0], "Mo from the precursor alone, if its residues can form solids, and its carbon graphite, with no barrier": [0, 0, 0, 0.023, 0, 0, 0], "C left in broken ligands by its first dose": [4.0, 7.2, 7.9, 9.2, 10, 10], "at_350_°C_where_the_cycles_give_no_growth": {"left_on_each_nm2": {"O*": 16, "MoO(acac)*": 2.0}}}, "RPBE": {"outcomes": {"50 to 300 °C": "no growth of Mo, with solid Mo4O11 favoured", "325 °C": "self-limited growth, with solid MoO2 favoured", "350 °C": "self-limited growth, with solid Mo4O11 favoured", "375 to 650 °C": "self-limited growth"}, "°C": [100, 150, 200, 250, 300, 350], "Mo in a cycle": [0, 0, 0, 0, 0, 0.8], "Mo from the precursor alone, with no sink for its carbon": [0, 0, 0, 0, 0, 0, 0], "Mo from the precursor alone, if its residues can form solids, and its carbon graphite, with no barrier": [0, 0, 0, 0, 0, 0, 0], "earlier_cycles_that_did_grow_where_the_last_doesn't,_if_ten_or_more": {"300 °C": 11}, "C left in broken ligands by its first dose": [5.3, 5.5], "at_300_°C_where_the_cycles_give_no_growth": {"left_on_each_nm2": {"O*": 14, "MoO(acac)*": 2.0}}}, "rev-vdW-DF2, if every adsorbate crowds every other": {"50 to 75 °C": "no growth of Mo, with solid MoO2 favoured", "100 to 225 °C": "no growth of Mo, with solid C favoured", "250 to 650 °C": "no growth of Mo, with solid MoO2 favoured"}}, "one_simulated_cycle": {"about": "Only the largest amounts are given.", "doses": [{"dose": "Mo(acac)3", "gases_given_off_less_taken_up": {"H2(g)": 14, "CO(g)": 7.7, "Mo(acac)3(g)": -1.4, "CO2(g)": 0.87}, "left_after_its_purge": {"O*": 14, "C2*": 5.2, "C*": 1.6}}, {"dose": "H2O2", "gases_given_off_less_taken_up": {"H2O2(g)": -410, "O2(g)": 360, "H2(g)": 340, "H2O(g)": 71, "CO2(g)": 12}, "left_after_its_purge": {"O*": 15}}]}, "simulated_window_up_to_400_°C": {"rev-vdW-DF2": "none", "r²SCAN+rVV10": "none", "optB88-vdW": "none", "rev-vdW-DF2, if every adsorbate crowds every other": "none", "self-limited growth, without the window's other conditions": {"rev-vdW-DF2": "375 to 400 °C", "r²SCAN+rVV10": "none", "optB88-vdW": "375 to 400 °C"}}}